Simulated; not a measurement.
{"formula": "Ag2CuSiTe4", "space_group": "I-4", "property": "Bader charges", "method": {"name": "r²SCAN+rVV10, with Bader's analysis of the density", "program": "our DFT code", "known_error": "In our tests on over 100 crystals, our DFT code's and VASP's mean charges of an element differed by 0.01 e in the median, and by about 0.3 e at most, in perchlorates, where our DFT code's match a calculation with all the electrons."}, "notes": ["A Bader charge is not an oxidation state: in a salt it's usually smaller, and in an alloy it also counts how the atoms share the space.", "Our own script averages the atoms' charges, and gives any maximum of the density on a bond between two like atoms of a non-metal or metalloid to those atoms.", "Electrons between the atoms, as in an electride, count as an atom's unless the density has a maximum there.", "The values leave out spin–orbit coupling."], "structure": {"cell": {"a": 6.202, "c": 11.744}, "sites": [["Ag", "2a", 0, 0, 0], ["Ag", "2c", 0, 0.5, 0.25], ["Cu", "2b", 0, 0, 0.5], ["Si", "2d", 0, 0.5, 0.75], ["Te", "8g", 0.2212, 0.252, 0.6237]], "relaxed_in": "r²SCAN+rVV10", "starting_structure": "a calculated one from the Alexandria database"}, "values": {"mean_charges_e": {"Ag": 0.13, "Cu": 0.22, "Si": 0.81, "Te": -0.32}, "mean_basin_volumes_Å3": {"Ag": 24.3, "Cu": 16.6, "Si": 17.1, "Te": 35.9}}, "ground_state": {"method": "r²SCAN+rVV10", "program": "our DFT code", "energy_above_hull_meV_per_atom": 19, "magnetic_order": "none"}, "run_times": {"this_property": ["Our DFT code, r²SCAN+rVV10 single point with Bader charges (8 atoms, 432 k-points): 24 s on 16 vCPUs (AMD EPYC)."]}}